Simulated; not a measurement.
{"material": "amorphous SiO₂/largely crystalline HfO₂ with an oxide layer of 50% Be and 50% V", "family": "dipole layers between amorphous silica and largely crystalline hafnia", "design": {"dopant": "V", "codopant": "Be", "share": 50}, "added_cations_1e14_per_cm2": {"Be": 3.63, "V": 3.63}, "method": "Learned potentials made this structure. NEP89 quenched the two films, and PET-MAD relaxed them, and then, with every mass set to 25 u, melted the middle of the stack at 5000 K, held it at 3200 K for 4.5 ps, cooled it to 1400 K in 9 ps and then to 100 K, and relaxed it. r²SCAN at 500 eV (PAW, Γ point, dipole correction) then relaxed it for up to 12 steps, towards 0.12 eV/Å. Atoms tagged 0 stayed where the potentials put them, and those tagged 2 moved as one body. The undoped stacks' and crystalline oxides' values were calculated beforehand in the DFT code, with the same PAW files. A threshold shift is the vacuum step of a blank, which is the same stack with a layer of HfO₂, less this stack's.", "check_against_measurements": "This method missed its check: for six elements, differences between mean shifts were 0.32 V off, where 0.25 was allowed and predicting no change gives 0.44. That supports a large change's direction, and not its size. The other quantities are unchecked. No measured shift was compared for Be. No measured shift was compared for V.", "limits": "There is no silicon channel, gate metal or fixed charge, and the layer was put at the interface by hand. The potentials have no explicit long-range electrostatics. PET-MAD's energies favour large dipoles more than r²SCAN's do, so it probably exaggerates differences between layers. The slab's free faces can set its gap. The melt's height is fixed by an assumed volume for each oxide, which the added thickness mostly repeats.", "note": "This is one small glass. Its step scatters from glass to glass by 0.6 to 1.2 V, depending on the layer, so only the mean of many is a prediction. A state's shares are as the DFT code divides it among the atoms, and another division would give other shares.", "zero_of_the_shifts": "The blank only adds HfO₂ to HfO₂, which should shift nothing, yet its vacuum step lies 0.26 ± 0.05 V from that of the stack with no layer, for an unknown cause. So the zero of these shifts is unsure by about that much, and those from the blank were mostly more negative than the measured ones.", "threshold_shift_of_all_cells_V": {"mean": 0.004, "standard_error": 0.084, "cells": 123, "mean_from_the_stack_with_no_layer": 0.261}, "r2SCAN": {"vacuum_step_hafnia_less_silica_eV": -3.62, "slab_gap_eV": 0.473, "highest_filled_state_shares": {"O": 0.93, "Si": 0.05, "Hf": 0.0, "Be": 0.02, "V": 0.0}, "lowest_empty_state_shares": {"O": 0.25, "Si": 0.01, "Hf": 0.02, "Be": 0.0, "V": 0.72}, "threshold_shift_V": 2.027, "largest_force_left_eV_per_angstrom": 0.084, "dopants": {"Be": {"effective_coordination_number": 3.05, "oxygen_bond_angstrom": 1.56, "share_of_its_oxygens_on_Si": 0.64, "share_of_its_oxygens_on_Hf": 0.27}, "V": {"effective_coordination_number": 3.87, "oxygen_bond_angstrom": 1.739, "share_of_its_oxygens_on_Si": 0.18, "share_of_its_oxygens_on_Hf": 0.82}}, "Si_O_Si_bridges": 43, "oxygens_on_one_Si": 10, "O_O_bonds": 0}, "structure_from_the_learned_potentials": {"cell_angstrom": [10.5, 10.5, 29.0], "elements": "O O O Si O O Si O O Si Si Si O O Si Si O Si O Si O Si Si Si O O Si O Si O O O Si Si O O Si O O Si O O Si O O O O O O O O O O Si O Si Si O O Si O O O O O O O O Si O O O O O O O Hf Hf Hf Hf Hf Hf O Hf O Hf O O O O Hf O Hf O O O Hf O O Hf O O O O O O Hf Hf O O O O Hf Hf O O O O O O O O O O Hf O O O O O Hf Hf Hf Hf O Hf O Hf O O O O O Hf Be Be O Be O O O O O O V O V O Be O O O V O O V", "tags": "1001000010000011101111011111001000101000010000101111001100011000011101012112222121111112122211222211221111112121212121112122212122112222121212211111111111111111111111", "positions_angstrom": [[2.084, 0.366, 10.538], [1.394, 6.51, 7.6], [8.62, 4.161, 5.342], [0.232, 6.652, 11.263], [8.257, 10.079, 8.882], [5.277, 7.773, 5.814], [3.845, 8.242, 6.382], [9.301, 0.424, 6.781], [4.914, 8.431, 10.336], [4.896, 7.31, 9.093], [1.675, 0.043, 8.968], [8.517, 4.153, 8.47], [9.757, 8.275, 7.514], [2.667, 0.768, 7.931], [8.593, 10.105, 10.522], [7.198, 2.37, 11.27], [4.595, 3.846, 17.94], [6.628, 7.547, 6.668], [4.595, 5.938, 9.791], [3.379, 1.226, 11.264], [6.286, 2.234, 12.612], [7.342, 9.125, 13.103], [4.367, 3.67, 6.385], [4.608, 9.063, 11.79], [10.157, 10.034, 10.757], [9.361, 5.982, 11.843], [8.057, 5.152, 11.288], [0.649, 7.841, 12.329], [2.022, 5.938, 6.217], [6.277, 7.185, 8.235], [7.694, 0.06, 13.825], [3.202, 4.806, 6.251], [3.911, 0.792, 6.92], [8.727, 9.536, 7.432], [6.424, 2.675, 9.847], [3.847, 7.892, 7.986], [2.002, 7.866, 13.215], [3.892, 2.138, 5.962], [4.679, 3.568, 7.974], [0.535, 7.675, 8.32], [0.061, 2.708, 6.511], [8.222, 3.56, 11.669], [7.195, 4.681, 6.013], [7.486, 8.92, 6.6], [1.434, 8.998, 8.564], [0.747, 5.16, 5.5], [2.539, 6.394, 13.532], [3.81, 9.864, 6.14], [10.485, 7.18, 9.756], [7.934, 0.975, 11.038], [5.768, 8.8, 12.917], [2.736, 1.758, 12.652], [7.202, 4.192, 7.551], [10.064, 4.243, 6.162], [6.606, 5.679, 11.633], [2.552, 5.19, 12.394], [5.148, 2.332, 8.903], [7.341, 6.294, 5.952], [0.371, 0.977, 8.767], [1.249, 2.493, 13.087], [4.55, 0.167, 11.586], [2.702, 7.331, 5.628], [9.688, 4.899, 7.613], [8.979, 2.593, 8.587], [5.714, 4.137, 5.535], [1.561, 5.723, 11.184], [1.67, 4.036, 13.066], [8.308, 5.108, 9.694], [9.943, 1.676, 7.635], [4.038, 4.826, 12.034], [5.21, 1.019, 7.916], [3.178, 8.69, 12.474], [9.968, 0.802, 23.658], [9.948, 9.482, 19.822], [10.047, 1.677, 19.867], [1.219, 3.196, 21.642], [2.971, 4.613, 22.123], [1.219, 1.95, 23.229], [8.224, 7.195, 23.233], [9.885, 5.265, 17.945], [6.471, 4.614, 22.122], [8.308, 2.673, 19.616], [2.985, 1.739, 19.711], [8.168, 7.946, 19.507], [3.032, 4.071, 16.181], [3.02, 0.331, 18.217], [9.682, 4.566, 16.047], [8.23, 8.444, 21.65], [6.459, 1.7, 19.829], [1.22, 5.723, 21.842], [9.971, 9.859, 22.136], [1.222, 8.445, 21.649], [1.189, 2.937, 19.56], [1.238, 4.433, 18.129], [9.974, 8.491, 23.612], [2.97, 8.493, 23.606], [8.22, 1.948, 23.228], [2.968, 3.246, 23.598], [7.765, 8.924, 17.66], [6.829, 1.77, 14.413], [9.969, 3.244, 23.603], [4.719, 0.475, 21.839], [3.016, 1.314, 16.344], [6.732, 0.198, 16.146], [8.05, 6.285, 18.252], [2.852, 6.959, 19.4], [4.688, 8.014, 19.522], [3.114, 5.26, 18.016], [4.722, 5.727, 21.834], [9.512, 10.134, 16.19], [6.468, 3.244, 23.593], [3.045, 4.294, 19.955], [2.968, 9.861, 22.132], [6.406, 0.18, 18.315], [2.975, 6.05, 23.651], [6.474, 4.312, 19.767], [8.222, 0.471, 21.843], [9.956, 4.257, 19.982], [8.251, 1.054, 18.22], [1.357, 9.214, 17.752], [2.97, 0.805, 23.654], [5.224, 2.58, 15.308], [1.218, 0.473, 21.844], [4.717, 3.201, 21.639], [6.47, 9.862, 22.131], [1.587, 8.511, 14.708], [6.472, 6.051, 23.65], [6.56, 9.492, 19.961], [8.226, 3.196, 21.641], [8.222, 5.724, 21.839], [10.06, 0.263, 18.245], [4.744, 2.79, 19.623], [4.718, 1.951, 23.223], [4.723, 7.197, 23.229], [9.971, 6.049, 23.655], [9.972, 4.611, 22.127], [2.486, 6.862, 16.757], [1.222, 7.196, 23.234], [4.802, 1.429, 17.977], [6.473, 8.493, 23.603], [2.878, 9.541, 19.975], [4.721, 8.449, 21.647], [6.468, 0.804, 23.652], [1.245, 8.137, 19.625], [9.887, 3.267, 15.104], [5.127, 5.448, 11.16], [3.95, 2.147, 10.062], [0.501, 0.685, 11.163], [4.653, 9.397, 18.079], [8.613, 3.632, 17.945], [10.146, 6.976, 19.348], [6.431, 6.997, 19.886], [8.262, 2.83, 15.211], [10.415, 7.116, 16.64], [3.982, 2.712, 16.437], [1.17, 1.373, 18.077], [7.99, 9.495, 15.892], [0.304, 1.915, 11.938], [8.212, 3.909, 16.394], [4.943, 6.41, 18.055], [0.462, 2.392, 14.508], [7.982, 8.988, 11.62], [1.305, 7.943, 16.334], [7.838, 8.334, 14.553], [6.767, 4.75, 16.863], [6.442, 5.468, 18.324]]}, "structure_after_r2SCAN": {"cell_angstrom": [10.5, 10.5, 29.0], "elements": "O O O Si O O Si O O Si Si Si O O Si Si O Si O Si O Si Si Si O O Si O Si O O O Si Si O O Si O O Si O O Si O O O O O O O O O O Si O Si Si O O Si O O O O O O O O Si O O O O O O O Hf Hf Hf Hf Hf Hf O Hf O Hf O O O O Hf O Hf O O O Hf O O Hf O O O O O O Hf Hf O O O O Hf Hf O O O O O O O O O O Hf O O O O O Hf Hf Hf Hf O Hf O Hf O O O O O Hf Be Be O Be O O O O O O V O V O Be O O O V O O V", "tags": "1001000010000011101111011111001000101000010000101111001100011000011101012112222121111112122211222211221111112121212121112122212122112222121212211111111111111111111111", "positions_angstrom": [[2.107, 0.346, 10.531], [1.394, 6.51, 7.6], [8.62, 4.161, 5.342], [0.204, 6.54, 11.191], [8.257, 10.079, 8.882], [5.277, 7.773, 5.814], [3.845, 8.242, 6.382], [9.301, 0.424, 6.781], [4.974, 8.515, 10.224], [4.896, 7.31, 9.093], [1.675, 0.043, 8.968], [8.517, 4.153, 8.47], [9.757, 8.275, 7.514], [2.667, 0.768, 7.931], [8.639, 10.021, 10.466], [7.247, 2.272, 11.182], [4.551, 3.469, 17.484], [6.628, 7.547, 6.668], [4.59, 5.99, 9.881], [3.402, 1.198, 11.246], [6.274, 2.046, 12.465], [7.37, 8.796, 12.844], [4.367, 3.67, 6.385], [4.616, 9.03, 11.683], [10.191, 9.961, 10.767], [9.359, 5.886, 11.845], [8.038, 5.073, 11.303], [0.627, 7.756, 12.213], [2.022, 5.938, 6.217], [6.277, 7.185, 8.235], [7.818, -0.319, 13.641], [3.202, 4.806, 6.251], [3.911, 0.792, 6.92], [8.727, 9.536, 7.432], [6.473, 2.608, 9.792], [3.847, 7.892, 7.986], [2.009, 7.791, 13.021], [3.892, 2.138, 5.962], [4.679, 3.568, 7.974], [0.535, 7.675, 8.32], [0.061, 2.708, 6.511], [8.215, 3.476, 11.656], [7.195, 4.681, 6.013], [7.486, 8.92, 6.6], [1.434, 8.998, 8.564], [0.747, 5.16, 5.5], [2.518, 6.332, 13.429], [3.81, 9.864, 6.14], [10.449, 7.117, 9.716], [8.008, 0.874, 11.064], [5.765, 8.652, 12.792], [2.757, 1.715, 12.635], [7.202, 4.192, 7.551], [10.064, 4.243, 6.162], [6.6, 5.606, 11.709], [2.526, 5.085, 12.331], [5.148, 2.332, 8.903], [7.341, 6.294, 5.952], [0.371, 0.977, 8.767], [1.268, 2.414, 13.006], [4.553, 0.135, 11.621], [2.702, 7.331, 5.628], [9.688, 4.899, 7.613], [8.979, 2.593, 8.587], [5.714, 4.137, 5.535], [1.531, 5.605, 11.119], [1.626, 3.976, 13.058], [8.262, 5.077, 9.712], [9.943, 1.676, 7.635], [4.016, 4.7, 12.01], [5.21, 1.019, 7.916], [3.178, 8.588, 12.277], [9.98, 0.382, 23.204], [9.966, 9.115, 19.405], [10.065, 1.311, 19.436], [1.23, 2.776, 21.188], [2.983, 4.193, 21.67], [1.23, 1.53, 22.776], [8.236, 6.775, 22.779], [9.886, 4.949, 17.523], [6.482, 4.194, 21.669], [8.316, 2.297, 19.154], [2.994, 1.34, 19.278], [8.162, 7.594, 19.06], [3.002, 3.719, 15.724], [3.035, -0.039, 17.764], [9.597, 4.372, 15.628], [8.242, 8.024, 21.197], [6.464, 1.335, 19.391], [1.232, 5.303, 21.389], [9.983, 9.439, 21.682], [1.234, 8.025, 21.196], [1.206, 2.57, 19.099], [1.23, 4.094, 17.691], [9.986, 8.071, 23.159], [2.982, 8.073, 23.152], [8.231, 1.528, 22.774], [2.98, 2.826, 23.145], [7.753, 8.574, 17.256], [6.878, 1.42, 14.166], [9.981, 2.824, 23.15], [4.731, 0.055, 21.386], [3.033, 0.919, 15.91], [6.724, -0.144, 15.788], [8.046, 5.945, 17.814], [2.84, 6.562, 18.961], [4.672, 7.633, 19.071], [3.099, 4.899, 17.518], [4.733, 5.307, 21.381], [9.56, 9.74, 15.82], [6.479, 2.824, 23.14], [3.044, 3.896, 19.507], [2.98, 9.441, 21.678], [6.416, -0.191, 17.889], [2.986, 5.63, 23.198], [6.451, 3.944, 19.326], [8.234, 0.051, 21.39], [9.974, 3.873, 19.555], [8.272, 0.692, 17.804], [1.381, 8.871, 17.381], [2.981, 0.385, 23.201], [5.264, 2.278, 14.981], [1.229, 0.053, 21.391], [4.729, 2.781, 21.186], [6.481, 9.442, 21.678], [1.614, 8.485, 14.49], [6.483, 5.631, 23.197], [6.565, 9.111, 19.542], [8.237, 2.776, 21.188], [8.234, 5.304, 21.386], [10.087, -0.09, 17.836], [4.737, 2.411, 19.163], [4.73, 1.531, 22.77], [4.734, 6.777, 22.776], [9.982, 5.629, 23.202], [9.983, 4.191, 21.674], [2.562, 6.572, 16.335], [1.233, 6.776, 22.78], [4.81, 1.057, 17.539], [6.484, 8.073, 23.15], [2.901, 9.134, 19.552], [4.732, 8.029, 21.194], [6.479, 0.384, 23.198], [1.253, 7.748, 19.187], [9.851, 3.026, 14.813], [5.119, 5.4, 11.195], [3.982, 2.138, 10.079], [0.5, 0.661, 11.098], [4.658, 9.028, 17.654], [8.606, 3.318, 17.525], [10.132, 6.61, 18.957], [6.428, 6.623, 19.437], [8.286, 2.509, 14.911], [10.451, 6.807, 16.286], [3.957, 2.354, 16.008], [1.183, 1.033, 17.638], [8.032, 9.161, 15.478], [0.331, 1.928, 11.812], [8.174, 3.656, 15.996], [4.937, 6.033, 17.632], [0.506, 2.172, 14.411], [7.975, 8.772, 11.366], [1.344, 7.638, 15.973], [7.909, 7.931, 14.213], [6.735, 4.421, 16.443], [6.444, 5.134, 17.912]]}, "run_times": ["melt and quench of 2 cells with the learned potential PET-MAD, 64 runs (166 atoms): 1,975 to 5,824 s each on 4 vCPUs (AMD EPYC, Intel Xeon).", "r²SCAN relaxation, 127 runs (166 atoms): 112 to 1,187 s each on 16 vCPUs (AMD EPYC, Intel Xeon).", "HSE06 single point, 4 runs (166 atoms): 580 to 856 s each on 16 vCPUs (AMD EPYC, Intel Xeon)."]}